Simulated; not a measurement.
{"formula": "Ba3Al2Si2", "space_group": "Immm", "property": "optical response and colour of a metal", "method": {"name": "r²SCAN", "program": "dft", "known_error": "In our tests on 21 metals, its reflectance near 633 nm missed the measured one by 4 percentage points in the median, but by 19 to 28 in copper, TiN and AuAl₂, and in an earlier test by 38 in VN."}, "notes": ["The spectrum is that of independent particles, without local fields or spin–orbit coupling. The free electrons' damping isn't calculated, but taken as 0.1 eV. The transitions between bands are smeared by 0.1 eV, and their lifetimes, which would smooth peaks and dips, are left out.", "A reflectance is a flat surface's at normal incidence, and the colour is that of its mirror reflection in daylight. They and ε are means over polarisations. The film is free-standing and has that mean ε, and the sunlight is AM1.5G. The sphere is far smaller than the wavelength, and a value for a range is a mean over photon energy.", "The lowest plasmon is taken as the first energy at which ε₁ rises through zero with an ε₂ under 2, or under 5 if that zero is sharp. The strongest peak of energy loss can lie far higher."], "caution": "The crystal's structure or ground state is in some doubt; see the notes after the results.", "values": {"unscreened_plasma_energy_of_free_electrons_eV": 2.08, "least_unscreened_plasma_energy_over_polarisations_eV": 0.61, "polarisation_of_plasmon_and_onset": "along a", "lowest_plasmon_eV": 0.67, "interband_onset_eV": null, "width_of_clear_window_above_plasmon_eV": 0.0, "reflectance_percent": {"450 nm": 43, "550 nm": 40, "633 nm": 39, "650 nm": 40}, "permittivity_at_633_nm": {"ε1": 7.4, "ε2": 12}, "interband_ε2": {"0.5 eV": 6.8, "0.75 eV": 7.0, "1 eV": 11, "1.25 eV": 11, "1.5 eV": 11, "2 eV": 12, "3 eV": 14, "5 eV": 6.0}, "colour_CIELAB": {"L*": 69, "a*": 1, "b*": -4, "C*": 4}, "sunlight_absorbed_by_an_opaque_piece_percent": 60, "daylight_through_a_10_nm_film_percent": 34, "width_of_hyperbolic_range_eV": 0.3, "absorption_of_a_small_sphere_in_water_um2_per_um3": {"400 to 700 nm": 13, "700 to 1350 nm": 4.8}, "mean_interband_ε2_from_800_to_2500_nm": 9.5}, "structure": {"cell": {"a": 4.309, "b": 5.151, "c": 19.964}, "sites": [["Ba", "2a", 0, 0, 0], ["Ba", "4j", 0.5, 0, 0.1845], ["Al", "4i", 0, 0, 0.4348], ["Si", "4j", 0.5, 0, 0.3667]], "relaxed_in": "r²SCAN", "starting_structure": "a measured one from the Crystallography Open Database"}, "ground_state": {"method": "r²SCAN", "program": "dft", "energy_above_hull_meV_per_atom": 0, "magnetic_order": "none"}, "notes_on_the_results": {"notes": ["The free electrons' plasma energy is 2.08 eV (3.0 along a, 1.9 along b and 0.6 along c). The plasmon is given for light polarised along a, where the crystal conducts best. With the transitions between bands, the lowest plasmon lies at 0.67 eV, where that polarisation's ε₁ rises through zero and ε₂, with the free electrons' part, is 4.6. With such a loss a zero counts only if its width is under a fifth of its energy, and this one's is 0.13 eV, which depends on the assumed damping. By axis, the lowest plasmons are: 0.67 eV along a, none under 8 eV (a zero at 0.61 eV is too damped) along b and none under 8 eV along c.", "Up to 8 eV, the mean ε₂ of the transitions between bands has a local peak of 14 at 2.8 eV. For light polarised along a, the ε₂ of the transitions between bands is already over 1 at 0.3 eV, the lowest energy that is looked at, so no onset is given. It is over 1 at the plasmon, so no clear window, in which it would stay under 1, opens there.", "At 633 nm, depending on the polarisation, it reflects 44% along a, 35% along b and 39% along c, a contrast of 9 points.", "Between 0.5 and 5 eV, a small sphere of it in water absorbs with its most prominent peak at 0.63 eV, where its cross-section for each volume is 7.3 μm² per μm³ and ε is −3.1 + 5.0i for the polarisation that absorbs most. By 5 eV that cross-section has risen further, to 93. The sphere's plasmon needs ε₁ near −3.5 and a small ε₂.", "From 0.3 eV, the lowest energy that is looked at, to 0.60 eV the crystal is hyperbolic: ε₁ is negative for one polarisation and positive for another, and in both larger in size than ε₂. The loss matters least at 0.35 eV, where ε is −49 + 21i along a, −18 + 19i along b and 25 + 8.5i along c. Its upper end is set by the negative ε₁, where ε is −4.8 + 5.4i along a.", "The remaining notes are on the crystal's structure and ground state.", "Its volume ends 6% larger than in the measured structure from which it began, which is beyond the usual error."]}, "run_times": {"this_property": ["r²SCAN single point with independent-particle optics (7 atoms, 320 k-points, 75 empty bands): 25 min on 4 vCPUs (Intel Xeon)."]}}